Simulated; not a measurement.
{"formula": "GaAlP2", "space_group": "P-4m2", "property": "point defect", "of": {"defect": "Si on Ga's site"}, "method": {"name": "r²SCAN supercell at one k-point, searched from several starting structures in PBEsol, corrected for its size, and set against HSE06's band edges", "program": "VASP 6.6.1, with our DFT code for the band edges and the permittivity, and pydefect 0.10.1 for the correction", "known_error": "Twenty donors' levels were 0.15 eV from measured ones on average, but the seven deeper than 0.1 eV were 0.4 off and the worst 1.4; formation energies were 0.5 eV off for Schottky and Frenkel pairs, nearly all in halides, and a like calculation of neutral oxygen vacancies was 0.8 eV off."}, "notes": ["Charges from +1 to −1 were calculated, in a supercell of 48 atoms whose images lie 10.2 Å apart. There, at one mean-value k-point, away from Γ, VASP relaxed nine defect structures with PBEsol, and then, with r²SCAN, the best at each charge that the defect held. A relaxation stops, often at its first step in the second functional, once it is predicted to gain under 4 meV more in the first or 8 meV in the second, and that gain is counted. One that runs out of steps may have up to 50 meV left. The size correction (after Kumagai and Oba) uses a static permittivity of 10.4 to 10.5 by axis.", "Only the nearest neighbours are listed, so longer bonds may be left out.", "The remaining notes are on the crystal's structure and ground state.", "The gap in r²SCAN is typically 20 to 30% too narrow, by our tests."], "caution": "Some of these results are doubtful; see the notes after them.", "structure": {"cell": {"a": 3.867, "c": 5.464}, "sites": [["Ga", "1a", 0, 0, 0], ["Al", "1c", 0.5, 0.5, 0.5], ["P", "2g", 0, 0.5, 0.2501]], "relaxed_in": "r²SCAN", "starting_structure": "a calculated one from the Materials Project"}, "values": {"host_band_gap_eV": 2.29, "stable_charges": [1, 0], "transition_levels": [{"charges": "+1/0", "above_valence_band_eV": 2.22, "below_conduction_band_eV": 0.06, "kind": "shallow donor"}], "formation_energy_with_fermi_level_at_valence_band_top_eV": {"+1": -1.09, "0": 1.14, "-1": 3.72}, "formation_energy_with_fermi_level_in_mid_gap_eV": 0.06, "growth_for_these_energies": {"favours_the_defect": "most", "chemical_potentials_from_elements_at_0_K_eV": {"Si": 0.0, "Ga": -0.69}, "in_equilibrium_with": ["solid AlP from the Materials Project", "solid SiP from the Materials Project"]}}, "ground_state": {"method": "r²SCAN", "program": "our DFT code", "energy_above_hull_meV_per_atom": 4, "magnetic_order": "none"}, "notes_on_the_results": {"notes": ["Aligned by the mean electrostatic potential, HSE06's valence-band top lies 0.29 eV below r²SCAN's, and its conduction-band bottom 0.11 eV above r²SCAN's, whose gap is 1.89 eV with the supercell's settings. Unless it is said below, a deep level stays put while those edges move, so its depth changes by that edge's shift.", "The level (+1/0) is shallow: no deeper state of its electron was found by a search that began in PBEsol, and a hydrogen-like model with a calculated band mass of 0.53 free-electron masses binds it by roughly 0.065 eV. No negative state was found to be stable in the gap (though the crossing (+1/−1) lies only 0.12 eV inside the conduction band).", "At a charge of +1, it has 4 P at 2.28 Å, where Ga had 4 P at 2.37 Å.", "At a charge of −1 it or the atoms near it can rearrange, but the best such structure that was found misses being stable by 0.30 eV where it comes nearest: it has 3 P at 2.29 Å, where Ga had 4 P at 2.37 Å (of which 1 P is now 3.50 Å away), and lies 1.2 Å off the site.", "These energies put the crystal 4 meV per atom above its competing phases of other formulas, which is within the functional's error, so it is taken as level with them, which narrows the chemical potentials' range or fixes them.", "With the Fermi level less than 1.09 eV above the valence-band top its energy is below zero, so it would form until it had pushed the Fermi level back.", "Another form of this crystal is 1 meV per atom lower, so this one may be unstable to a distortion that this supercell can't hold."]}, "run_times": {"this_property": ["Our DFT code, r²SCAN single point (4 atoms, 108 k-points): 3 s on 4 vCPUs (AMD EPYC 9R45).", "Our DFT code, HSE06 single point with band energies (4 atoms, 108 k-points, bands at 1 k-point): 12 s on 16 vCPUs (Intel Xeon).", "Our DFT code, r²SCAN single point with band energies (4 atoms, 216 k-points, bands at 4 k-points): 5 s on 4 vCPUs (Intel Xeon 6975P-C).", "Our DFT code, r²SCAN DFPT Γ-point phonons, permittivity and Born charges with their ground state (4 atoms, 245 k-points, 700-point k-mesh for the density and further k-points of its own for the field's response): 22 s on 4 vCPUs (Intel Xeon 6975P-C).", "pydefect, finite-size charge corrections, 8 runs: 2 to 3 s each on 4 vCPUs (AMD EPYC), summing to 22 s.", "Its runs, timed or not, include those on the perfect crystal, and any on an element, but not those behind its hull of competing phases."]}}